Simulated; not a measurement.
{"property": "adsorption energy", "adsorbate": "Fe(CO)5", "adsorbate_name": "pentacarbonyliron", "adsorbate_formula": "C5FeO5", "surface": "α-cristobalite SiO₂(101) with 4.9 single silanols per nm²", "series": ["Adsorption of the metal carbonyls on α-cristobalite SiO₂(101) with 4.9 single silanols per nm², changing the metal", "Adsorption of compounds of Fe on α-cristobalite SiO₂(101) with 4.9 single silanols per nm², changing the ligands", "Adsorption of Fe(CO)5 on the metals, nitrides and oxides that meet in selective deposition, changing the surface"], "definition": "The energy of the slab with one adsorbate, less those of the relaxed clean slab and the free adsorbate, so that a negative one means binding. It has no zero-point, thermal or spin–orbit term.", "method": "Plane-wave PAW DFT, with a dipole correction and Gaussian smearing of 0.01 eV, extrapolated to none. r²SCAN+rVV10 relaxed the slabs at a cutoff of 570 eV with the Γ point. rev-vdW-DF2, RPBE-D3, HSE06-D3 and ωB97M-V are self-consistent single points on those structures, at 510 eV (570 for ωB97M-V). D3 is the dftd3 library's, with zero damping for RPBE and Becke–Johnson damping for HSE06. The free adsorbate is in a box, at Γ, relaxed from a conformer that the learned potential OrbMol chose. The DFT code's cutoffs are the middle of a smooth edge, and its single points have its search for lower electronic states. The slab's runs have no spin, and that with the adsorbate was tested for a magnetic state.", "slab": "The slab was cut from the bulk crystal, with two sheets of tetrahedra. Its lowest layers are held at the bulk's places, and their cut bonds are capped with H. Its top was annealed with the learned potential PET-MAD-S 1.6, and r²SCAN+rVV10 then chose among several forms. Its cell has 64 O, 32 Si and 16 H, and one adsorbate on one side, which is 0.61 per nm².", "search": "The learned potential PET-MAD with D3 and another learned potential proposed poses from 240 starts and 54 further moves. DFT took a few steps in 10 trials, and went on to relax 4. The search was for the whole molecule, and didn't look for its reactions, whose products may lie much lower. Starts were put in contact, so a barrier may lie between the gas and a structure here.", "known_errors": "Against 14 measured energies of small molecules on hydroxylated silica, r²SCAN+rVV10 failed our check. It missed them by 0.51 eV on average (95% of their mean), mostly binding too strongly, and changes between like cases by 0.30 eV (326%). The other methods' errors in the energies were 83% in rev-vdW-DF2, 78% in RPBE-D3, 101% in HSE06-D3 and 93% in ωB97M-V. All but one of those cases set a powder against the best site of a small patch of glass, which has deep hollows and strained Si. They leave out additions across a Si–O bond, by a rule made after the first results. On quartz, the one crystal, r²SCAN+rVV10's error was 5%. None of those adsorbates had Fe. In 76 adsorptions of molecules on silicon and, less often, its oxide and nitride, mostly weak ones, the mean differences from our values corrected to CCSD(T) were 8% (0.05 eV) for r²SCAN+rVV10, 10% for rev-vdW-DF2, 12% for ωB97M-V, 15% for RPBE-D3 and 17% for HSE06-D3. In 70 random cases, two searches that were at least as thorough as this one differed by over 0.05 eV in five (by up to 1.2 eV, or about 50%), and in a sixth only one of them found a minimum with the molecule whole. So a lower structure is missed in a few per cent or more. In 25 cases, 1.3 to 2 times the area moved the energy by 0.02 eV on average (1%), and 0.19 at most. In 27 cases on nine crystalline faces, a slab half as thick again moved it by 0.01 eV on average (1%) and 0.08 at most, but on rutile TiO₂(110) the thickness moved it by up to 0.3 eV (12%).", "adsorption_energy_eV": {"r²SCAN+rVV10": -0.54, "rev-vdW-DF2": -0.42, "RPBE-D3": -0.46, "HSE06-D3": -0.58, "ωB97M-V": -0.55}, "agreement": "The 5 functionals agree on the sign. They span 0.16 eV, or 30% of r²SCAN+rVV10's value.", "log10_of_the_desorption_rate_per_s": {"about": "Only an estimate, which takes the binding energy for the barrier. Its prefactor of 1e16 per second is assumed, and could be off by two or three powers of ten. Each 0.1 eV of error in the energy is about another, and r²SCAN+rVV10 mostly binds too strongly, so the true rate is probably higher, and may lie outside the range. A reaction may come first.", "150 °C": {"r²SCAN+rVV10": 10, "range_over_the_functionals": [9, 11]}, "300 °C": {"r²SCAN+rVV10": 11, "range_over_the_functionals": [11, 12]}}, "in_r²SCAN+rVV10": {"geometry": {"about": "A bond here is a distance within 0.4 Å of the sum of two covalent radii, or 0.3 Å with H.", "binding": "No atom of it is within bonding distance of the surface, and it has no ordinary hydrogen bond.", "pair_that_comes_nearest_to_a_bond_ang": {"adsorbate O to surface H": 2.45}, "height_of_its_lowest_O_over_the_outermost_O_ang": 0.75, "largest_move_in_the_slab_but_for_H_ang": {"O": 0.12}, "shortest_distance_to_its_periodic_images_ang": 8.86}, "parts_of_the_energy_eV": {"straining_the_slab": 0.03, "straining_the_adsorbate": 0.01, "joining_the_two_in_those_shapes": -0.58}, "rVV10's_term_within_the_whole_eV": -0.34, "bader_charges_e": {"net_on_the_adsorbate's_atoms": -0.01}, "dipole_of_the_free_adsorbate_debye": 0.0, "shift_of_the_vacuum_level_on_adsorption_eV": -0.02, "other_relaxed_structures": [{"binding": "No atom of it is within bonding distance of the surface. It accepts 1 hydrogen bond.", "energy_from_the_same_zero_eV": -0.54}], "structure": {"about": "In Å, from the slab's nearest atom, with z along the outward normal.", "cell_ang": [[12.857, 0.0, 0.0], [-2.052, 12.692, 0.0], [0.0, 0.0, 29.0]], "adsorbate": ["Fe -0.89 -4.03 2.31", "C -2.32 -3.35 1.50", "O -3.26 -2.95 0.97", "C -0.56 -3.71 4.03", "O -0.35 -3.50 5.14", "C 0.17 -5.09 1.33", "O 0.82 -5.79 0.71", "C -1.85 -5.47 2.77", "O -2.46 -6.39 3.07", "C 0.10 -2.61 1.87", "O 0.73 -1.69 1.61"], "nearest_atoms_of_the_slab": ["H 0.00 0.00 0.00", "H 2.71 -0.53 0.19", "H -6.15 -3.43 0.37", "O 2.32 0.32 -0.04", "O -0.90 0.05 -0.36", "O 2.27 -7.57 -1.40", "O -3.02 -6.14 -0.07", "H -2.78 -7.07 -0.01", "O -1.46 -4.39 -1.40", "O 1.06 -4.20 -2.08", "O 2.81 -3.18 -0.35", "O -4.05 -4.52 -1.81", "O -0.33 -7.67 -1.83", "Si -2.73 -5.39 -1.48", "Si 0.99 -8.54 -1.47", "O -5.18 -1.14 -1.38", "O 0.62 -9.25 -0.05", "O -6.78 -2.81 -0.01", "Si 2.61 -3.83 -1.83", "O -2.65 -1.00 -2.08", "O -0.30 -2.03 -1.92", "H 3.71 -3.23 0.01", "O 3.43 -5.21 -1.96"]}}, "orbital_levels_from_the_vacuum_eV": {"about": "A thin slab's edges differ from a thick crystal's, and may be those of either face. An empty level within 1.2 eV of the vacuum is left out.", "r²SCAN+rVV10": {"clean_slab_over_the_whole_zone": {"highest_filled": -8.31, "lowest_empty": -1.59}, "free_adsorbate": {"highest_filled": -6.47, "lowest_empty": -2.12}, "with_the_adsorbate_on_the_mesh": {"highest_filled": -6.4, "lowest_empty": -2.12, "shares_of_those_on_the_adsorbate": [1.0, 0.99]}}, "HSE06": {"clean_slab_over_the_whole_zone": {"highest_filled": -9.17, "lowest_empty": -1.4}, "free_adsorbate": {"highest_filled": -7.01, "lowest_empty": -1.61}, "with_the_adsorbate_on_the_mesh": {"highest_filled": -6.91, "lowest_empty": -1.58, "shares_of_those_on_the_adsorbate": [1.0, 0.99]}}}, "runs_below": "They are those on the slab with its adsorbate, and any that ran out of memory. The references' had like inputs, and are left out with their warnings. The first steps were stopped after six on purpose, which the DFT code can call a failure.", "run_times": ["relaxations with a learned potential, and not DFT (123 atoms): 67 s on one shared H100.", "search for poses with the learned potential PET-MAD-S 1.6.0 and D3 (123 atoms): 1,487 s on 16 vCPUs (Intel Xeon).", "r²SCAN+rVV10 first steps from several poses in the DFT code, 3 runs (123 atoms): 174 to 432 s each on 8 vCPUs (AMD EPYC, Intel Xeon).", "r²SCAN+rVV10 relaxation, 4 runs (123 atoms): 298 to 366 s each on 8 vCPUs (AMD EPYC).", "r²SCAN+rVV10 single point, 3 runs (123 atoms): 261 to 483 s each on 8 vCPUs (AMD EPYC, Intel Xeon).", "rev-vdW-DF2 and RPBE single points (123 atoms): 62 s on 8 vCPUs (AMD EPYC).", "HSE06 single point (123 atoms): 15 s on one H200.", "ωB97M-V single point (123 atoms): 31 s on one H200."]}